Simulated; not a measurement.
{"formula": "Cu2GaBS4", "space_group": "I-4", "property": "spin–orbit splittings at the band edges", "method": {"name": "r²SCAN with spin–orbit coupling", "program": "dft", "known_error": "In our tests on 11 semiconductors with no atom heavier than tellurium, r²SCAN's split-off energies were typically 5% under the measured ones (in Carrier and Wei, arXiv:cond-mat/0403409), while its gaps are usually too narrow, and its spin splittings have had only one test against measurement (Sakano et al., arXiv:1205.3005)."}, "notes": ["The bands, and so the gap, were made self-consistent with spin–orbit coupling, with no atom moved.", "Coordinates of k are in the reciprocal axes of the conventional cell.", "The remaining notes are on the crystal's structure and ground state.", "r²SCAN puts Cu's and Ag's filled d levels too high, so such a compound's gap is typically 0.6 to 1.1 eV too narrow, and can close."], "structure": {"cell": {"a": 5.138, "c": 9.849}, "sites": [["Cu", "2a", 0, 0, 0], ["Cu", "2c", 0, 0.5, 0.25], ["Ga", "2b", 0, 0, 0.5], ["B", "2d", 0, 0.5, 0.75], ["S", "8g", 0.2184, 0.2778, 0.8627]], "relaxed_in": "r²SCAN", "starting_structure": "a calculated one from the Open Quantum Materials Database"}, "values": {"r²SCAN_gap_without_the_coupling_eV": 2.2, "r²SCAN_gap_with_the_coupling_eV": 2.19, "valence_top_at": "near k = (0.02, 0, 0)", "conduction_bottom_at": "near k = (0, 0, 0.04)", "valence_spin_splitting_meV": 5, "valence_spin_splitting_coefficient_α_eV_Å": 0.1, "conduction_spin_splitting_meV": 0, "conduction_spin_splitting_coefficient_α_eV_Å": "under 0.05"}, "ground_state": {"method": "r²SCAN", "program": "dft", "energy_above_hull_meV_per_atom": 9, "magnetic_order": "none"}, "notes_on_the_results": {"notes": ["Without the coupling, the valence edge at Γ has three levels within 137 meV. With it, the second pair of levels there lies 130 meV lower than the first, and the third 153 meV lower. The closest fit to one threefold level has a split-off energy of 39 meV. That doesn't count as a value, since unrelated levels can fit so small an energy by chance.", "Without the coupling, the conduction edge isn't a threefold level that lies clear of the other bands, so it gets no split-off energy.", "Spins at the valence edge: the band's two branches lie 5.1 meV apart. The edge lies 0.025 Å⁻¹ from Γ, where time reversal makes them meet, and 1.5 meV higher than the band there. Near Γ they part by 2αk, with a linear coefficient α of 0.10 eV Å across [0 0 1] and next to nothing along it. The spins turn the opposite way to k as k goes round the point, in Dresselhaus's pattern. Their component along any one axis makes up at most 50% of their squared length, with each direction of k weighted by its splitting squared.", "Spins at the conduction edge: the band's two branches lie within 1 meV of each other. Near Γ they have no splitting that is linear in k, or one with a coefficient under 0.05 eV Å."]}, "run_times": {"this_property": ["r²SCAN+SOC single point with band energies (8 atoms, 75 k-points, with a search for the band edges): 33 s on 16 vCPUs (AMD EPYC)."]}}